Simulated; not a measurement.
{"formula": "RbLiBeH4", "space_group": "P2_1/m", "property": "refractive index and optical absorption", "method": {"name": "r²SCAN by independent particles, moved to HSE06's gap, without excitons, local fields, phonons or spin–orbit coupling", "program": "dft", "known_error": "In our tests on 54 crystals with direct gaps over 1.2 eV, it missed the refractive index measured below the gap by 3% on average, while Abbe numbers were about a quarter too high, and absorption near the edge was often only half the measured."}, "notes": ["Coordinates of k are in the reciprocal axes of the conventional cell.", "The remaining notes are on the crystal's structure and ground state.", "The gap in r²SCAN is typically 20 to 30% too narrow, by our tests."], "structure": {"cell": {"a": 4.618, "b": 5.383, "c": 7.218, "beta": 104.93}, "sites": [["Rb", "2e", 0.236, 0.25, 0.1271], ["Li", "2e", 0.8384, 0.25, 0.5136], ["Be", "2e", 0.3589, 0.25, 0.6916], ["H", "2e", 0.4465, 0.25, 0.518], ["H", "2e", 0.6041, 0.25, 0.8594], ["H", "4f", 0.1656, 0.0331, 0.6894]], "relaxed_in": "r²SCAN", "starting_structure": "a calculated one from the Alexandria database"}, "values": {"refractive_index_at_long_wavelengths": 1.67, "electronic_permittivity": 2.79, "refractive_index_at_589_nm": 1.7, "refractive_index_at_589_nm_by_polarisation": {"at 36° from a": 1.69, "at 51° from c": 1.7, "along b": 1.72}, "birefringence_at_long_wavelengths": 0.028, "birefringence_at_589_nm": 0.032, "abbe_number": 32, "onset_of_direct_absorption_at_1_per_μm_eV": 6.08, "onset_above_band_gap_eV": 0.07, "onset_of_direct_absorption_at_10_per_μm_eV": 6.27, "direct_absorption_at_589_nm_per_μm": 0, "efficiency_of_an_ideal_solar_cell_0.5_μm_thick_by_direct_absorption_percent": 0.0}, "ground_state": {"method": "r²SCAN", "program": "dft", "energy_above_hull_meV_per_atom": 14, "magnetic_order": "none"}, "notes_on_the_results": {"notes": ["Every transition is moved up by 0.60 eV, which makes the least direct gap 6.08 eV, as in HSE06. The band gap in HSE06 is 6.00 eV, and without phonons nothing is absorbed between the two.", "The transition across r²SCAN's least direct gap, at a point near k = (0.19, 0.09, 0.01), is weak: its Kane energy 2|p|²/m is 0.67 eV, as a mean over polarisations. The first transition at that point whose mean Kane energy is 1 eV or more lies 0.79 eV higher.", "Some polarisation reaches 1 per μm at 6.08 eV, and at 6.43 eV all of them do, a spread of 0.36 eV. The first polarisation lies along b and the last at 15° from a, 90° apart.", "Up to 13 eV, the mean ε₂, smoothed by 0.1 eV, has a peak of 6.1 at 7.9 eV.", "The onsets share the error of HSE06's gap. In our tests on crystals other than halides to which it gave 4 to 6 eV, HSE06 missed 14 measured band gaps by 0.4 eV on average, nearly always too narrow, and 28 edges of absorption by as much, either way."]}, "run_times": {"this_property": ["HSE06 single point with band energies (14 atoms, 30 k-points, bands at 11 k-points): 7 s on 16 vCPUs (Intel Xeon).", "r²SCAN single point with independent-particle optics (14 atoms, 90 k-points, 45-point k-mesh for the optics, 58 bands, k·p interpolation between the k-points): 38 s on 4 vCPUs (Intel Xeon).", "r²SCAN single point with independent-particle optics (14 atoms, 90 k-points, 1 k-point for the optics, 26 empty bands): 11 s on 4 vCPUs (Intel Xeon).", "Together these used 5.1 vCPU-minutes."]}}